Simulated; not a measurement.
{"formula": "Fe3O4", "space_group": "Fd-3m", "property": "the optical frequencies, with the atoms that move in each", "method": {"name": "lattice dynamics at Γ, starting from the crystal as relaxed in r²SCANh", "program": "Our DFT code for the ground state", "in_general": "The harmonic frequencies at the zone centre of the primitive cell are calculated in the ground state's own method and magnetic order, for a metal or an insulator. They leave out the longitudinal shift, anharmonicity and the rest of the zone, so they can't show that a crystal is stable. Against 15 or more crystals' measurements, r²SCAN's and HSE06's highest frequency was typically 2 or 3% off, more if soft. Our DFT code gives the force constants, or VASP the forces on displaced atoms, from which our own scripts take them. The scripts impose the crystal's symmetry and the acoustic sum rule, and find the modes."}, "structure": {"origin_choice": 2, "cell": {"a": 8.381}, "sites": [["Fe", "8a", 0.125, 0.125, 0.125], ["Fe", "16d", 0.5, 0.5, 0.5], ["O", "32e", 0.2546, 0.2546, 0.2546]], "relaxed_in": "r²SCANh", "starting_structure": "a measured one from the Crystallography Open Database"}, "values": {"lowest_optical_vibration_at_Γ_in_cm⁻¹": null, "highest_vibration_at_Γ_without_the_longitudinal_shift_in_cm⁻¹": null}, "notes_on_the_results": {"notes": ["Optical vibrations: no result. Its electrons found their state only from a start with a U, so the response's own runs could settle in another."]}}